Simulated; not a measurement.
{"formula": "SrCoZnP", "space_group": "P4/nmm", "property": "optical response and colour of a metal", "method": {"name": "r²SCAN+rVV10", "program": "dft", "known_error": "In our tests on 21 metals, its reflectance near 633 nm missed the measured one by 4 percentage points in the median, but by 19 to 28 in copper, TiN and AuAl₂, and in an earlier test by 38 in VN."}, "notes": ["The spectrum is that of independent particles, without local fields or spin–orbit coupling. The free electrons' damping isn't calculated, but taken as 0.1 eV. The transitions between bands are smeared by 0.1 eV, and their lifetimes, which would smooth peaks and dips, are left out.", "A reflectance is a flat surface's at normal incidence, and the colour is that of its mirror reflection in daylight. They and ε are means over polarisations. The film is free-standing and has that mean ε, and the sunlight is AM1.5G. The sphere is far smaller than the wavelength, and a value for a range is a mean over photon energy.", "These are the figures of the magnetic order that is given, and can change much with that order. The plasma energy and colour can be far off if the moments are false.", "The lowest plasmon is taken as the first energy at which ε₁ rises through zero with an ε₂ under 2, or under 5 if that zero is sharp. The strongest peak of energy loss can lie far higher. Over 8 eV ε₁ often grazes zero, so the plasmon can be many eV wide, and another zero could have counted. Its energy hasn't been tested against measurement.", "The remaining notes are on the crystal's structure and ground state.", "r²SCAN puts the magnetic metals Cr, Fe and Co too low in energy beside many of their compounds, so one that has been made can seem unstable, most of all where that element is among its competing phases.", "r²SCAN+rVV10 can give a metal moments that are too large, or that the real one lacks, and can choose the wrong order."], "caution": "The crystal's structure or ground state is in some doubt; see the notes after the results.", "values": {"unscreened_plasma_energy_of_free_electrons_eV": 5.02, "least_unscreened_plasma_energy_over_polarisations_eV": 2.32, "polarisation_of_plasmon_and_onset": "across c", "lowest_plasmon_eV": 11.71, "interband_onset_eV": null, "reflectance_percent": {"450 nm": 49, "550 nm": 52, "633 nm": 59, "650 nm": 59}, "permittivity_at_633_nm": {"ε1": -7.5, "ε2": 9.2}, "interband_ε2": {"0.5 eV": 37, "0.75 eV": 47, "1 eV": 34, "1.25 eV": 22, "1.5 eV": 13, "2 eV": 8.6, "3 eV": 4.8, "5 eV": 5.2}, "plasmonic_quality_−ε1/ε2_at_633_nm": 0.82, "colour_CIELAB": {"L*": 78, "a*": 5, "b*": 4, "C*": 7}, "sunlight_absorbed_by_an_opaque_piece_percent": 36, "daylight_through_a_10_nm_film_percent": 44, "width_of_hyperbolic_range_eV": 0.0, "absorption_of_a_small_sphere_in_water_um2_per_um3": {"400 to 700 nm": 26, "700 to 1350 nm": 6.1}, "mean_interband_ε2_from_800_to_2500_nm": 31}, "structure": {"origin_choice": 2, "cell": {"a": 3.767, "c": 11.125}, "sites": [["Sr", "2c", 0.25, 0.25, 0.2434], ["Co", "2a", 0.75, 0.25, 0], ["Zn", "2b", 0.75, 0.25, 0.5], ["P", "2c", 0.25, 0.25, 0.8978]], "relaxed_in": "r²SCAN+rVV10", "starting_structure": "a calculated one from the Alexandria database"}, "ground_state": {"method": "r²SCAN+rVV10", "program": "dft", "energy_above_hull_meV_per_atom": 142, "magnetic_order": "ferromagnetic", "kind_of_order_is_decided_in_this_method": false}, "notes_on_the_results": {"notes": ["The free electrons' plasma energy is 5.02 eV (5.9 across c and 2.3 along c). The plasmon is given for light polarised across c, where the crystal conducts best. That polarisation's ε₁ first rises through zero at 4.33 eV, but with an ε₂ of 3.2 that is too damped to count as a plasmon. With such a loss a zero counts only if its width is under a fifth of its energy, and this one's width is 2.10 eV. The lowest zero that is sharp, or has little loss, is the plasmon at 11.71 eV.", "Up to 8 eV, the mean ε₂ of the transitions between bands has local peaks of 47 at 0.7 eV and 5.5 at 5.2 eV. For light polarised across c, the ε₂ of the transitions between bands is already over 1 at 0.3 eV, the lowest energy that is looked at, so no onset is given. A clear window, in which it stays under 1 just above the plasmon, is looked for only where the plasmon lies under 5 eV.", "At 633 nm, by axis, ε is −11 + 10i across c and 0.32 + 7.1i along c. Depending on the polarisation, it reflects 71% across c and 36% along c, a contrast of 35 points.", "Between 0.5 and 5 eV, a small sphere of it in water absorbs with its most prominent peak at 3.75 eV, where its cross-section for each volume is 101 μm² per μm³ and ε is −2.7 + 2.6i for the polarisation that absorbs most. The sphere's plasmon needs ε₁ near −3.5 and a small ε₂.", "From 1.88 eV to 4.32 eV, ε₁ is negative for one polarisation and positive for another, and that is the widest of several such stretches. But to count as hyperbolic it has to be larger in size than ε₂ in both, and no such range is 0.05 eV wide. Within that stretch it comes nearest at 3.36 eV, where ε is −3.8 + 4.0i across c and 4.2 + 4.5i along c.", "The remaining notes are on the crystal's structure and ground state.", "The magnetic order is undecided, since the lowest states are too close to rank with confidence."]}, "run_times": {"this_property": ["r²SCAN+rVV10 single point with independent-particle optics (8 atoms, 1,024 k-points, 114 bands, k·p interpolation between the k-points, spin-polarised): 78 s on 16 vCPUs (AMD EPYC)."]}}